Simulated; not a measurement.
{"formula": "InSnF6", "space_group": "Fm-3m", "property": "electric field gradients and quadrupole couplings", "method": {"name": "r²SCAN", "program": "dft", "known_error": "In our tests on 74 crystals, 83 quadrupole couplings of various elements lay typically 10% from the measured ones, and within 25% four times in five, though small ones can be far off."}, "notes": ["The gradients are for atoms at rest. Vzz is the tensor's principal value of largest size.", "Spin–orbit coupling is left out, which can move the gradients at and beside In and Sn. In our tests it moved some heavy elements' by next to nothing, and Bi's in Bi₂Se₃ by over half."], "caution": "The crystal's structure or ground state is in some doubt; see the notes after the results.", "structure": {"cell": {"a": 8.394}, "sites": [["In", "4a", 0, 0, 0], ["Sn", "4b", 0.5, 0.5, 0.5], ["F", "24e", 0.2512, 0, 0]], "relaxed_in": "r²SCAN", "starting_structure": "a calculated one from the Alexandria database"}, "values": {"sites": {"In": {"Vzz_1e21_V_per_m2": 0.0}, "Sn": {"Vzz_1e21_V_per_m2": 0.0}, "F": {"Vzz_1e21_V_per_m2": 15.6, "asymmetry": 0.0, "Vzz_axis": "along ⟨100⟩ (along its bonds to In and Sn)"}}}, "ground_state": {"method": "r²SCAN", "program": "dft", "energy_above_hull_meV_per_atom": 123, "magnetic_order": "none"}, "notes_on_the_results": {"notes": ["Among the atoms of F, Vzz lies along 3 different directions.", "By Löwdin's projections, F's p orbital along the axis of Vzz holds 1.72 electrons, and the two across it 1.95 each on average. These counts move charge from anions to cations, so they compare only between sites with like neighbours, and to about 0.03 electron. In our tests such counts followed large changes of a gradient, but not always those of about 10%.", "The remaining notes are on the crystal's structure and ground state.", "In our runs, under 1% of the halogen-rich crystals that began from a measured structure were metals without moments. So the real crystal may distort, split its valences or take moments, and have a gap, though HSE06 seldom opened one in such a metal's own structure."]}, "run_times": {"this_property": ["r²SCAN single point with electric field gradients, 2 runs (8 atoms): 10 s (11×11×11 k-mesh) and 13 s (14×14×14 k-mesh) on 4 vCPUs.", "r²SCAN single point (8 atoms, 9×9×9 k-mesh): 7 s on 4 vCPUs (AMD EPYC).", "Together these used 2.0 vCPU-minutes."]}}